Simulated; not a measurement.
{"molecule": "VCl3I", "what": "How trichloroiodovanadium ionises, takes up an electron and breaks into ions, in the gas", "formula": "Cl3IV", "about": "Each species is calculated as one molecule in vacuum, in its lowest form found. Molecules are chosen to fill series, and some have never been made.", "series": ["The ions of MCl3I, in the gas", "The ions of VCl3X, in the gas", "The ions of VCl₄₋ₙIₙ, in the gas", "Ions by the loss of Cl from MCl3I, in the gas", "Ions by the loss of Cl from VCl3X, in the gas", "Ions by the loss of I from MCl3I, in the gas", "Ions by the loss of X from VCl3X, in the gas"], "method": {"program": "PySCF 2.15.1, with density fitting. Our own code converges most of its orbitals, by direct minimisation, moves the atoms, and does some of its sums in a faster order.", "structures": "Relaxed in ωB97X-D3(BJ) and def2-TZVP (def2-SVP on C and H past 12 atoms), with core potentials beyond Kr, and with diffuse s and p functions for an anion. Differences of its forces gave the harmonic vibrations. Hirshfeld's charges and spins rest on spherical, spin-restricted Hartree–Fock atoms in their ground configurations, with fractional fillings.", "search": "A neutral's shapes, conformers and spins were searched with the learned potential OrbMol-v2, and then with DFT. Each ion was relaxed in its likely spins, first in def2-SVP, from the neutral's structure, from forms that the potential proposed and, with up to 8 atoms, from stretched and bent ones. It's the lowest form that any start reached, even if its bonds changed. Other isomers weren't searched for, and may lie lower.", "energies": "Differences of single points on those structures, with all electrons and scalar relativity (X2C), in x2c-TZVPPall with diffuse s, p and d functions (on H, x2c-TZVPall with a diffuse s). Each electronic state is the lowest found in ωB97X-D3(BJ), and the other methods start from it. Open shells are unrestricted, and so is a singlet where that was found to lower it. The main method is ωB97M-V, whose VV10 term is added after convergence, and B2GP-PLYP is a double hybrid. Each species has the spin that is lowest in ωB97M-V, unless all three other functionals put another lower. PBE0, and r²SCAN more so, tend to spread a hole or an extra electron too widely, which makes such ions too stable. An anion counts only if it holds its electron, in ωB97M-V and at its own structure, since the energy of one that doesn't depends on the basis.", "CCSD(T)": "On BHandHLYP's determinant of the same state, in x2c-QZVPPall with diffuse s to f functions (on H, x2c-TZVPPall with diffuse s and p). The empty orbitals are cut to the natural ones with fillings over about 10⁻⁴, and MP2 adds the rest. The valence is correlated, with the outer core of groups 1 to 12 and the filled d shell of groups 13 and 14. It isn't extrapolated to a complete basis.", "shared_terms": "Every method's value includes the same spin–orbit shift, from two-component X2C with Boettger's screening, in a split-valence basis, with 30% exact and 70% non-collinear Slater exchange, whose spin part is scaled where a transition metal's spin would otherwise change. In tests that scaling itself lowered a state by up to 0.14 eV (2% of an ionisation energy), and which states had it isn't recorded. The shift can also miss much of a degenerate level's lowering, which matters most in small radicals of heavy metals. Adiabatic values and thresholds are for 0 K, with the same unscaled zero-point energies. Vertical ones have none. An affinity is positive where the anion lies below the neutral.", "neutrals_whose_search_was_refined_in_PBE0-D3(BJ)_in_dft": ["VCl3I", "VCl3"]}, "checks_against_measurements": ["On 24 measured vertical ionisation energies of transition metals' compounds (d⁰ and d¹⁰ halides and oxides, metallocenes and two carbonyls), ωB97M-V is off by a mean of 0.22 eV (2.3%), which passes the limit of 5% that was set beforehand, as do its trends. It had no case like this one, so this counts as unchecked.", "On 23 measured adiabatic ionisation energies of transition metals' compounds (small oxides, carbonyls, Cp compounds and three monofluorides), ωB97M-V is off by a mean of 0.22 eV (2.9%), which passes the limit of 5% that was set beforehand, as do its trends. It had no case like this one, so this counts as unchecked.", "On 36 measured adiabatic electron affinities of transition metals' compounds (mostly oxides and carbonyls, with only two halides), ωB97M-V is off by a mean of 0.20 eV (9.8%), which passes the limit of 12% that was set beforehand, as do its trends. It had no case like this one, so this counts as unchecked.", "On 14 measured vertical detachment energies (two thirds of them of metal halides' closed-shell anions), ωB97M-V is off by a mean of 0.13 eV (2.7%), but that is too few to judge. It gave no value for 1 more. Its mean signed error is -2.0%, and its largest is 0.22 eV. Its differences between related molecules are 17% off, and 5 of the 5 that are clearly not zero have the right sign. The other methods' mean errors are PBE0-D3(BJ) 11.1% on 14, r²SCAN-D4 15.0% on 14, B2GP-PLYP-D3(BJ) 5.4% on 14, CCSD(T) 1.2% on 14.", "On 16 measured thresholds of dissociative ionisation (of halomethanes, three hydrides and three carbonyls), ωB97M-V is off by a mean of 0.25 eV (2.1%), which passes the limit of 3% that was set beforehand, as do its trends. It had no case like this one, so this counts as unchecked.", "Vertical affinities and the other thresholds have no check of their own."], "check_of_the_search": "120 of these molecules, of up to 25 atoms, were drawn at random and calculated again from other starts, with twice the search. Of 63 main-group ones, 59 kept their ionisation energies and adiabatic affinity within 0.05 eV (about 0.5% of an ionisation energy), and in 1 a value changed by over 0.2 eV or only one search found the ion. Of 57 with a transition metal, 54 kept their ionisation energies and adiabatic affinity within 0.05 eV (about 0.5% of an ionisation energy), and in none a value changed by over 0.2 eV or only one search found the ion.", "check_in_a_second_code": "Psi4 1.11 repeated ωB97M-V's single points for 56 small molecules drawn at random, from its own first guess and with no search for the electronic state. Of 99 adiabatic ionisation energies and affinities, 88 agree within 0.02 eV (about 0.2% of an ionisation energy, or 1% of an affinity), and 9 differ by over 0.1 eV. In 8 of those Psi4's total energies are the higher, as they would be if it stopped in a higher state. The median difference is 0.3 meV. ", "doubts": ["ωB97X-D3(BJ)'s bonds from iodine to heavy atoms are often 1 to 2% shorter than PBE0-D3(BJ)'s, and probably too short and stiff. We estimate that this lowers every method's vertical affinity and detachment energy by about 0.05 eV for each iodine, and by up to 0.3 eV (10 to 17%) in SnI4.", "Some of these results are doubtful; see the notes after them."], "ionisation": {"vertical_ionisation_energy": {"eV": {"ωB97M-V": 9.38, "PBE0-D3(BJ)": 9.06, "r²SCAN-D4": 8.5, "B2GP-PLYP-D3(BJ)": 7.88, "CCSD(T)": 8.55}, "agreement": "They agree on its sign, and span 1.50 eV (16% of ωB97M-V's).", "of_which_eV": {"spin–orbit": -0.01}}, "adiabatic_ionisation_energy": {"eV": {"ωB97M-V": 9.24, "PBE0-D3(BJ)": 8.96, "r²SCAN-D4": 8.51, "B2GP-PLYP-D3(BJ)": 7.96, "CCSD(T)": 8.56}, "agreement": "They agree on its sign, and span 1.28 eV (14% of ωB97M-V's).", "of_which_eV": {"zero-point": 0.03, "spin–orbit": 0.0}}, "the_ion's_relaxation_from_the_neutral's_structure_in_ωB97M-V_eV": -0.19, "the_orbital_that_is_emptied_in_ωB97M-V": {"percent_on": {"V 3d": 68, "Cl 3p": 20, "I 5p": 10}, "rms_radius_Å": 1.5, "without_that_electron_it_is_a": "singlet"}}, "attachment": {"vertical_electron_affinity": {"eV": {"ωB97M-V": 3.82, "PBE0-D3(BJ)": 3.53, "r²SCAN-D4": 3.13, "B2GP-PLYP-D3(BJ)": 3.15, "CCSD(T)": 3.39}, "agreement": "They agree on its sign, and span 0.69 eV (18% of ωB97M-V's).", "of_which_eV": {"spin–orbit": -0.05}}, "adiabatic_electron_affinity": {"eV": {"ωB97M-V": 4.33, "PBE0-D3(BJ)": 4.0, "r²SCAN-D4": 3.6, "B2GP-PLYP-D3(BJ)": 3.63, "CCSD(T)": 3.84}, "agreement": "They agree on its sign, and span 0.73 eV (17% of ωB97M-V's).", "of_which_eV": {"zero-point": 0.02, "spin–orbit": -0.04}}, "anion's_vertical_detachment_energy": {"eV": {"ωB97M-V": 4.64, "PBE0-D3(BJ)": 4.28, "r²SCAN-D4": 3.79, "B2GP-PLYP-D3(BJ)": 4.01, "CCSD(T)": 4.1}, "agreement": "They agree on its sign, and span 0.85 eV (18% of ωB97M-V's).", "of_which_eV": {"spin–orbit": -0.07}}, "the_ion's_relaxation_from_the_neutral's_structure_in_ωB97M-V_eV": -0.49, "the_extra_electron's_orbital_in_the_relaxed_anion_in_ωB97M-V": {"percent_on": {"V 3d": 72, "Cl 3p": 18, "I 5p": 8}, "rms_radius_Å": 1.5, "without_that_electron_it_is_a": "doublet"}}, "breaking": {"a_threshold_is": "The least energy that an electron has to bring, for two parts at rest in their lowest forms. An ion can appear later than that, since no barrier or rate of breaking is calculated, and attachment happens only at the molecule's resonances, which aren't calculated either. A negative threshold means that the step gives out energy. To break a bond into neutrals or an ion pair, an electron usually has to excite the molecule first, which can take several eV more than the energy given. Only the breaks that are listed were calculated, and another, such as one within a ligand or the loss of H2 or HX, may need less.", "breaks": [{"parts": [{"species": "VCl2I", "name": "dichloroiodovanadium", "spins": {"VCl2I": "triplet", "VCl2I⁺": "doublet", "VCl2I⁻": "quartet"}, "in_ωB97M-V_eV": {"adiabatic ionisation energy": 9.24, "adiabatic electron affinity": 3.28}}, {"species": "Cl", "name": "chlorine atom", "spins": {"Cl": "doublet", "Cl⁺": "triplet", "Cl⁻": "singlet"}, "in_ωB97M-V_eV": {"adiabatic ionisation energy": 12.99, "adiabatic electron affinity": 3.59}}], "thresholds": [{"bond dissociation energy at 0 K": "VCl3I → VCl2I + Cl", "eV": {"ωB97M-V": 2.86, "PBE0-D3(BJ)": 3.07, "r²SCAN-D4": 3.51, "B2GP-PLYP-D3(BJ)": 3.55, "CCSD(T)": 3.28}, "agreement": "They agree on its sign, and span 0.69 eV (24% of ωB97M-V's).", "of_which_eV": {"zero-point": -0.05, "spin–orbit": -0.01}}, {"dissociative ionisation": "e⁻ + VCl3I → VCl2I⁺ + Cl + 2 e⁻", "eV": {"ωB97M-V": 12.1, "PBE0-D3(BJ)": 12.04, "r²SCAN-D4": 12.05, "B2GP-PLYP-D3(BJ)": 11.9, "CCSD(T)": 11.96}, "agreement": "They agree on its sign, and span 0.20 eV (2% of ωB97M-V's).", "of_which_eV": {"zero-point": -0.04, "spin–orbit": -0.05}, "dissociation_energy_of_VCl3I⁺_into_these_in_ωB97M-V_eV": 2.86}, {"dissociative ionisation": "e⁻ + VCl3I → VCl2I + Cl⁺ + 2 e⁻", "eV": {"ωB97M-V": 15.85, "PBE0-D3(BJ)": 16.04, "r²SCAN-D4": 16.53, "B2GP-PLYP-D3(BJ)": 16.44, "CCSD(T)": 16.18}, "agreement": "They agree on its sign, and span 0.68 eV (4% of ωB97M-V's).", "of_which_eV": {"zero-point": -0.05, "spin–orbit": 0.02}, "dissociation_energy_of_VCl3I⁺_into_these_in_ωB97M-V_eV": 6.61}, {"dissociative attachment": "e⁻ + VCl3I → VCl2I⁻ + Cl", "eV": {"ωB97M-V": -0.42, "PBE0-D3(BJ)": 0.01, "r²SCAN-D4": 0.69, "B2GP-PLYP-D3(BJ)": 0.41, "CCSD(T)": 0.26}, "agreement": "They disagree on its sign, and span 1.11 eV (264% of ωB97M-V's).", "of_which_eV": {"zero-point": -0.07, "spin–orbit": 0.01}, "dissociation_energy_of_VCl3I⁻_into_these_in_ωB97M-V_eV": 3.91}, {"dissociative attachment": "e⁻ + VCl3I → VCl2I + Cl⁻", "eV": {"ωB97M-V": -0.73, "PBE0-D3(BJ)": -0.45, "r²SCAN-D4": -0.06, "B2GP-PLYP-D3(BJ)": 0.04, "CCSD(T)": -0.24}, "agreement": "They leave its sign open, as one is within 0.05 eV of zero, and span 0.77 eV (105% of ωB97M-V's).", "of_which_eV": {"zero-point": -0.05, "spin–orbit": 0.03}, "dissociation_energy_of_VCl3I⁻_into_these_in_ωB97M-V_eV": 3.6}, {"ion pair": "e⁻ + VCl3I → VCl2I⁺ + Cl⁻ + e⁻", "eV": {"ωB97M-V": 8.51, "PBE0-D3(BJ)": 8.52, "r²SCAN-D4": 8.48, "B2GP-PLYP-D3(BJ)": 8.39, "CCSD(T)": 8.44}, "agreement": "They agree on its sign, and span 0.13 eV (2% of ωB97M-V's).", "of_which_eV": {"zero-point": -0.04, "spin–orbit": -0.01}}]}, {"parts": [{"species": "VCl3", "name": "vanadium trichloride", "spins": {"VCl3": "triplet"}, "notes": ["Its ions weren't calculated here."]}, {"species": "I", "name": "iodine atom", "spins": {"I": "doublet", "I⁺": "triplet", "I⁻": "singlet"}, "in_ωB97M-V_eV": {"adiabatic ionisation energy": 10.32, "adiabatic electron affinity": 2.92}}], "thresholds": [{"bond dissociation energy at 0 K": "VCl3I → VCl3 + I", "eV": {"ωB97M-V": 1.35, "PBE0-D3(BJ)": 1.72, "r²SCAN-D4": 2.12, "B2GP-PLYP-D3(BJ)": 2.17, "CCSD(T)": 1.85}, "agreement": "They agree on its sign, and span 0.82 eV (61% of ωB97M-V's).", "of_which_eV": {"zero-point": -0.04, "spin–orbit": -0.25}}, {"dissociative ionisation": "e⁻ + VCl3I → VCl3 + I⁺ + 2 e⁻", "eV": {"ωB97M-V": 11.68, "PBE0-D3(BJ)": 12.08, "r²SCAN-D4": 12.5, "B2GP-PLYP-D3(BJ)": 12.44, "CCSD(T)": 12.11}, "agreement": "They agree on its sign, and span 0.82 eV (7% of ωB97M-V's).", "of_which_eV": {"zero-point": -0.04, "spin–orbit": -0.46}, "dissociation_energy_of_VCl3I⁺_into_these_in_ωB97M-V_eV": 2.44}, {"dissociative attachment": "e⁻ + VCl3I → VCl3 + I⁻", "eV": {"ωB97M-V": -1.57, "PBE0-D3(BJ)": -1.25, "r²SCAN-D4": -0.89, "B2GP-PLYP-D3(BJ)": -0.75, "CCSD(T)": -1.08}, "agreement": "They agree on its sign, and span 0.82 eV (52% of ωB97M-V's).", "of_which_eV": {"zero-point": -0.04, "spin–orbit": 0.06}, "dissociation_energy_of_VCl3I⁻_into_these_in_ωB97M-V_eV": 2.76}]}], "notes": ["Some or all of the channels that give an ion of VCl3 are missing here, and they may need much less than those given."]}, "structures": [{"species": "VCl3I", "spin": "doublet", "⟨S²⟩_in_ωB97M-V": 0.77, "in_ωB97X-D3(BJ)": {"parts": [{"part": "V", "count": 1, "Hirshfeld_charge_e": 0.28, "Hirshfeld_spin": 0.96}, {"part": "Cl", "count": 3, "distances_Å": {"V–Cl": 2.119}, "Hirshfeld_charge_e": -0.09, "Hirshfeld_spin": 0.02}, {"part": "I", "count": 1, "distances_Å": {"V–I": 2.458}, "Hirshfeld_charge_e": -0.01, "Hirshfeld_spin": -0.01}], "angles_degrees": {"Cl–V–Cl": [107, 113], "Cl–V–I": [107, 109]}, "zero_point_energy_eV": 0.141, "harmonic_wavenumbers_cm⁻¹": "70 97 101 110 136 299 445 494 528", "atoms_Å": "V 0.000 0.000 0.000; Cl 0.774 -1.715 -0.974; Cl 1.119 1.748 -0.410; Cl -0.101 -0.440 2.070; I -2.277 0.416 -0.826"}}, {"species": "VCl3I⁺", "spin": "singlet", "spins_relaxed": ["singlet", "triplet"], "electronic_energies_of_other_low_spins_over_this_one_eV": {"triplet": {"ωB97M-V": 0.55, "PBE0-D3(BJ)": 0.78, "r²SCAN-D4": 1.21, "B2GP-PLYP-D3(BJ)": 1.84}}, "starts_relaxed": {"by the learned potential": 44, "by DFT": 19}, "in_ωB97X-D3(BJ)": {"parts": [{"part": "V", "count": 1, "Hirshfeld_charge_e": 0.36}, {"part": "Cl", "count": 3, "distances_Å": {"V–Cl": 2.049}, "Hirshfeld_charge_e": 0.11}, {"part": "I", "count": 1, "distances_Å": {"V–I": 2.369}, "Hirshfeld_charge_e": 0.32}], "angles_degrees": {"Cl–V–Cl": [110], "Cl–V–I": [109]}, "zero_point_energy_eV": 0.168, "harmonic_wavenumbers_cm⁻¹": "120 121 138 154 154 344 510 582 583", "atoms_Å": "V 0.000 0.000 0.000; Cl 0.769 -1.618 -0.996; Cl 1.110 1.675 -0.402; Cl -0.042 -0.360 2.017; I -2.218 0.365 -0.749"}}, {"species": "VCl3I⁻", "spin": "triplet", "⟨S²⟩_in_ωB97M-V": 2.02, "spins_relaxed": ["singlet", "triplet"], "starts_relaxed": {"by the learned potential": 26, "by DFT": 17}, "in_ωB97X-D3(BJ)": {"parts": [{"part": "V", "count": 1, "Hirshfeld_charge_e": 0.19, "Hirshfeld_spin": 1.83}, {"part": "Cl", "count": 3, "distances_Å": {"V–Cl": 2.225}, "Hirshfeld_charge_e": -0.29, "Hirshfeld_spin": 0.04}, {"part": "I", "count": 1, "distances_Å": {"V–I": 2.59}, "Hirshfeld_charge_e": -0.31, "Hirshfeld_spin": 0.03}], "angles_degrees": {"Cl–V–Cl": [110], "Cl–V–I": [108, 109]}, "zero_point_energy_eV": 0.12, "harmonic_wavenumbers_cm⁻¹": "72 73 99 111 111 249 375 424 424", "atoms_Å": "V 0.000 0.000 0.000; Cl 0.905 -1.743 -1.047; Cl 1.166 1.848 -0.420; Cl -0.094 -0.376 2.191; I -2.411 0.335 -0.884"}}], "notes_on_the_results": {"doubts": ["ωB97M-V is 0.83 eV from CCSD(T) for the vertical ionisation energy (and over 0.35 eV for the vertical electron affinity, the adiabatic electron affinity, the anion's vertical detachment energy, the adiabatic ionisation energy and 6 thresholds), so the main value is unsure.", "CCSD(T) is unsure, since its triples move it by 1.39 eV for e⁻ + VCl3I → VCl2I⁻ + Cl (and over 0.6 eV for the vertical electron affinity, the adiabatic electron affinity, the adiabatic ionisation energy, the anion's vertical detachment energy, the vertical ionisation energy and 6 more thresholds).", "The double hybrid lies 0.62 eV outside the other functionals' range for the vertical ionisation energy. Either side may be wrong, as where one determinant describes a species badly.", "The spin–orbit shift, which is only rough for a transition metal's ions, is 0.46 eV for e⁻ + VCl3I → VCl3 + I⁺ + 2 e⁻.", "In the reference determinant of B2GP-PLYP-D3(BJ), VCl3I at the anion's structure is a mixture of spins (⟨S²⟩ is 0.91, against 0.75 for a pure doublet), which makes B2GP-PLYP-D3(BJ) less sure."]}, "run_times": ["ωB97X-D3(BJ) relaxations of a neutral species, with its vibrations, and its single points in four functionals and with spin–orbit coupling, and its ions at that structure, its Hartree–Fock orbitals and its dipole in small fields, in PySCF (5 atoms): 1,167 s on 8 vCPUs (AMD EPYC).", "CCSD(T) in a quadruple-zeta basis, in PySCF, 13 runs (4 to 5 atoms): 418 to 3,458 s each on 16 vCPUs (AMD EPYC, Intel Xeon).", "search over the ions' shapes, conformers and spins, with the learned potential OrbMol-v2, 2 runs (4 to 5 atoms): 19 to 35 s each on 4 vCPUs (AMD EPYC).", "ωB97X-D3(BJ) relaxations of a cation, with its vibrations, and its single points in four functionals and with spin–orbit coupling, in PySCF (5 atoms): 1,812 s on 8 vCPUs (AMD EPYC).", "ωB97X-D3(BJ) relaxations of an anion, with its vibrations, and its single points in four functionals and with spin–orbit coupling, in PySCF (5 atoms): 1,012 s on 8 vCPUs (AMD EPYC).", "search over shapes, conformers and spins, with the learned potential OrbMol-v2 (4 atoms): 13 s on 4 vCPUs (Intel Xeon).", "ωB97X-D3(BJ) relaxations of a neutral species, with its vibrations, and its single points in four functionals and with spin–orbit coupling, and its ions at that structure, its Hartree–Fock orbitals and its dipole in small fields, in PySCF, 3 runs (1 to 4 atoms): 20 to 1,822 s each on 4 vCPUs (AMD EPYC).", "ωB97X-D3(BJ) relaxations of a cation, with its vibrations, and its single points in four functionals and with spin–orbit coupling, in PySCF, 3 runs (1 to 4 atoms): 14 to 1,253 s each on 4 vCPUs (AMD EPYC).", "ωB97X-D3(BJ) relaxations of an anion, with its vibrations, and its single points in four functionals and with spin–orbit coupling, in PySCF, 3 runs (1 to 4 atoms): 13 to 1,247 s each on 4 vCPUs (AMD EPYC).", "CCSD(T) in a quadruple-zeta basis, in PySCF, 6 runs (1 atoms): 6 to 45 s each on 4 vCPUs (AMD EPYC).", "ωB97X-D3(BJ) relaxations of a neutral species, with its vibrations, and its single points in four functionals and with spin–orbit coupling, in PySCF (4 atoms): 409 s on 4 vCPUs (Intel Xeon)."]}